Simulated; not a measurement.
{"formula": "V5Ga2C3", "space_group": "R-3m", "property": "surface energy and work function", "of": {"face": "(0 0 0 1)", "terminations": ["V, with C at 1.10 Å beneath it as cut", "Ga, with V at 2.11 Å, C at 3.16 Å and V at 4.40 Å beneath it as cut"]}, "method": {"name": "r²SCAN on a slab", "program": "dft", "known_error": "In our r²SCAN tests, work functions were 0.2 eV too low on average and up to 0.7 (37 faces of 16 crystals), and five elements' mean surface energies within 21% of measurement; compounds' are untested."}, "notes": ["The surface stress is rough: in our test on one face of a metal, it went from 0.8 to 1.9 N/m with the mesh and the thickness.", "The cut breaks 40.7 V–Ga (2.69 Å) bonds per nm², for the two new faces together.", "The slab's two sides differ, so its energy and stress are their means, and any pair of numbers is in the order of the terminations.", "The slab is bare and stoichiometric. A learned potential (PET-OMat) chose its cut and starting positions, from which r²SCAN relaxed it, with its middle held. A reconstruction may have been missed, and no other thickness was tried."], "structure": {"cell": {"a": 2.919, "c": 45.544}, "sites": [["V", "3a", 0, 0, 0], ["V", "6c", 0, 0, 0.1908], ["V", "6c", 0, 0, 0.2831], ["Ga", "6c", 0, 0, 0.0965], ["C", "3b", 0, 0, 0.5], ["C", "6c", 0, 0, 0.3604]], "relaxed_in": "r²SCAN", "starting_structure": "a calculated one, made by putting other elements into a structure from the Materials Project or the Crystallography Open Database and relaxing it with the learned potential PET-OMat", "slab": {"atoms": 10, "thickness_A": 15.2, "surface_cell": {"a": 2.92, "b": 2.92, "gamma": 120.0}}}, "values": {"mean_surface_energy_J_per_m2": 2.5, "work_function_eV": [4.75, 4.38], "mean_tensile_surface_stress_averaged_over_directions_N_per_m": 1.5, "outer_atoms_move_out_from_slab_middle_A": [{"V": -0.04}, {"Ga": 0.04}]}, "ground_state": {"method": "r²SCAN", "program": "dft", "energy_above_hull_meV_per_atom": 0, "magnetic_order": "none"}, "notes_on_the_results": {"notes": ["Another cut of this face gives 2.4 J/m², as the mean of its two sides."]}, "run_times": {"this_property": ["The learned potential PET-OMat, first guess at the structure, which DFT may not use (10 atoms): 12 s on 4 vCPUs (AMD EPYC).", "The learned potential PET-OMat, screening and relaxations of candidate slabs, 3 runs (at most 112 atoms): from 23 s (1 face) to 4.1 min (14 faces) on 16 vCPUs (Intel Xeon), summing to 6.2 min.", "r²SCAN relaxation in a fixed cell, 2 runs (cell with vacuum, 5 steps): 9 s (10 atoms, 169 k-points) and 38 s (50 atoms, 39 k-points) on 16 vCPUs (AMD EPYC).", "r²SCAN relaxation in a fixed cell (10 atoms, 169 k-points, cell with vacuum, 6 steps): 19 s on 4 vCPUs (AMD EPYC).", "r²SCAN relaxation in a fixed cell (50 atoms, 39 k-points, cell with vacuum, 6 steps): 8 s on one H100 GPU.", "r²SCAN single point, 6 runs: from 10 s (10 atoms, 361 k-points, cell with vacuum) to 4.9 min (50 atoms, 76 k-points, cell with vacuum) on 4 vCPUs, summing to 9.2 min.", "r²SCAN single point (50 atoms, 76 k-points, cell with vacuum): 2.0 min on 16 vCPUs (AMD EPYC).", "Together these used 3.0 vCPU-hours and 8 s of an H100.", "These runs were for 4 cuts of its faces together."]}}